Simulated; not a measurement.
{"formula": "CaV5O7", "space_group": "P2_1/c", "property": "effective masses", "method": {"name": "r²SCAN+U without spin–orbit coupling or phonons, as the bare bands' conductivity masses, averaged over each edge's carriers at 300 K", "program": "The DFT code and BoltzTraP2 26.3.1"}, "notes": ["A carrier's mass is the harmonic mean over directions.", "The distance to the next band is the least at one k-point, among the states within 0.1 eV of the edge.", "The moments are held in their order, which a real crystal may have lost at 300 K. Another order, even of nearly the same energy, can halve or double a heavy mass.", "Values are capped at 50 mₑ. A heavier mass is only rough, and the interpolation's noise can make it far too light.", "These masses can depend strongly on the U, and with the same U two codes differed by a quarter in one of our tests. Real carriers in such a crystal may hop as small polarons, which are left out.", "Coordinates of k are in the reciprocal axes of the conventional cell.", "The remaining notes are on the crystal's structure and ground state.", "In our tests on oxides, the gap in r²SCAN with a U missed measured ones by 0.5 eV on average, and was about as often too wide as too narrow.", "r²SCAN+U can choose the wrong magnetic order, or give one to a crystal that really has none.", "With a U, an order of the d orbitals can distort a crystal far more than it really does."], "caution": "Some of these results are doubtful; see the notes after them.", "structure": {"cell": {"a": 5.256, "b": 17.794, "c": 6.066, "beta": 107.5}, "sites": [["Ca", "4e", 0.0778, 0.2497, 0.14], ["V", "4e", 0.041, 0.0739, 0.3832], ["V", "4e", 0.047, 0.0735, 0.8862], ["V", "4e", 0.4179, 0.6484, 0.4828], ["V", "4e", 0.4233, 0.6526, 0.9841], ["V", "4e", 0.4991, 0.001, 0.7495], ["O", "4e", 0.1591, 0.6725, 0.1683], ["O", "4e", 0.16, 0.6711, 0.6745], ["O", "4e", 0.2337, 0.5373, 0.4342], ["O", "4e", 0.2338, 0.5378, 0.934], ["O", "4e", 0.32, 0.109, 0.7029], ["O", "4e", 0.3244, 0.1081, 0.2105], ["O", "4e", 0.4237, 0.2499, 0.9817]], "relaxed_in": "r²SCAN+U (U = 1 eV on V)", "starting_structure": "a calculated one from the Materials Project"}, "values": {"electron_mass_mₑ": 11, "electron_masses_by_direction_mₑ": {"along [101]": 4.5, "along b": 17, "at 9° from [10−1]": "over 50"}, "electron_density_of_states_mass_mₑ": 11, "effective_density_of_conduction_states_at_300_K_per_cm3": 8.6e+20, "conduction_bottom_at": "zone-boundary point k = (0, 0, 0.5)", "distance_to_the_next_conduction_band_of_its_spin_eV": 0.0, "hole_mass_mₑ": 4.5, "hole_masses_by_direction_mₑ": {"along [101]": 1.6, "along b": 18, "at 9° from [10−1]": "over 50"}, "hole_density_of_states_mass_mₑ": 12, "effective_density_of_valence_states_at_300_K_per_cm3": 1.1e+21, "valence_top_at": "Γ", "distance_to_the_next_valence_band_of_its_spin_eV": 0.0}, "ground_state": {"method": "r²SCAN+U", "program": "dft", "energy_above_hull_meV_per_atom": 17, "magnetic_order": "antiferromagnetic"}, "notes_on_the_results": {"notes": ["Electrons, whose edge lies at the zone-boundary point k = (0, 0, 0.5): 4.47 mₑ along [101], 17.2 along b and 2200 at 9° from [10−1], with a harmonic mean of 10.6. Their density-of-states mass, with all bands and valleys, is 10.5 mₑ. At the edge's own wavevector, the next band of its spin lies 0.06 eV higher. Among the states within 0.1 eV of the edge, that vertical distance falls to zero.", "Holes, whose edge lies at Γ: 1.64 mₑ along [101], 17.6 along b and 2300 at 9° from [10−1], with a harmonic mean of 4.50. Their density-of-states mass, with all bands and valleys, is 12.4 mₑ. At the edge's own wavevector, the next band of its spin lies 0.02 eV lower. Among the states within 0.1 eV of the edge, that vertical distance falls to zero.", "The gap of these bands, 0.13 eV, is well under HSE06's, 0.92, but HSE06 can overstate the gaps of such compounds, so either may be the nearer.", "The real crystal may be a metal, without these band edges.", "The remaining notes are on the crystal's structure and ground state.", "The crystal's structure is within 0.1 Å of space group P2_1/m.", "The crystal's relaxation began in space group Cm with 26 atoms in the primitive cell, and didn't keep that symmetry."], "on_the_method": {"known_error": "We have no test on magnets or on bands as narrow as its electrons' and holes', whose masses depend strongly on the functional and the U, and whose real carriers often hop as small polarons."}}, "run_times": {"this_property": ["r²SCAN+U single point with band energies, 5 runs (52 atoms, 192 k-points, spin-polarised): from 6.8 min (bands at 50 k-points) to 15 min (bands at 320 k-points) on 16 vCPUs (AMD EPYC), summing to 58 min.", "BoltzTraP2, band interpolation and Boltzmann transport (52 atoms, 20 bands, 566 irreducible k-points): 9 s on 4 vCPUs (AMD EPYC).", "Together these used 16 vCPU-hours."]}}